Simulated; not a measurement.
{"formula": "GeSi", "space_group": "F-43m", "property": "point defect", "of": {"defect": "Au on Si's site"}, "method": {"name": "HSE06 supercell at one k-point, with the atoms relaxed from where r²SCAN left them after a search in PBEsol, and corrected for its size, with r²SCAN's changes of energy in a larger supercell of 128 atoms", "program": "VASP 6.6.1, with our DFT code for the band gap and the permittivities, our DFT code for the step to the valence-band top, and pydefect 0.10.1 for the correction", "known_error": "Twelve levels of V to Ni in five semiconductors, none an oxide or halide, lay 0.2 eV too near the valence band on average and up to 0.75; those tests had no larger supercell, no relaxation in the hybrid and no 4d or 5d guest. This method failed a later check on impurities of many sorts, though it would have passed without the cases in Ge. It missed 11 of 52 measured levels, and we allowed at most a fifth. With each missed one put at a band edge, it was off by 17% of the gap on average, and a guess of mid-gap by 24%. That leaves out 54 more, which it hadn't settled or hadn't been run for. Of the 33 in hosts other than Ge it missed 2, and was off by 9%, against that guess's 24%. Any check of this hybrid's levels against measurement, here or in the notes, used r²SCAN's step from the supercell's highest filled level to the valence-band top. None was repeated with the hybrid's own step, which is used here. That step is calculated in our DFT code, and is taken to be the same in VASP."}, "notes": ["Each charge's spin was chosen at a k-point that splits degenerate levels, and in PBEsol unless another came close there, so a higher one may be the true one. Only the nearest neighbours are listed, so longer bonds may be left out.", "Spin–orbit coupling is left out, though it is strong in the 5d shell of Au, so any level or spin that involves that shell is less sure."], "caution": "Some of these results are doubtful; see the notes after them.", "values": {"host_band_gap_eV": 1.1, "stable_charges": [1, 0, -1], "further_charges_may_be_stable": true, "transition_levels": [{"charges": "+1/0", "above_valence_band_eV": 0.31, "below_conduction_band_eV": 0.79}, {"charges": "0/-1", "above_valence_band_eV": 0.58, "below_conduction_band_eV": 0.52}], "capture_of_a_carrier": {"charge_before": -1, "captures": "hole", "zero_phonon_line_eV": 0.58, "relaxation_energy_eV": 0.12, "mean_phonon_energy_meV": 29, "huang_rhys_factor": null, "classical_barrier_to_nonradiative_capture_eV": null, "emission_peak_if_radiative_eV": 0.45, "emission_width_at_300_K_eV": 0.2}}, "structure": {"cell": {"a": 5.545}, "sites": [["Ge", "4a", 0, 0, 0], ["Si", "4c", 0.25, 0.25, 0.25]], "relaxed_in": "r²SCAN", "starting_structure": "a calculated one from the Materials Project"}, "ground_state": {"method": "r²SCAN", "program": "our DFT code", "energy_above_hull_meV_per_atom": 13, "magnetic_order": "none"}, "notes_on_the_results": {"notes": ["Charges from +1 to −3 were calculated, in a supercell of 54 atoms whose images lie 11.8 Å apart. There, at one mean-value k-point, away from Γ, VASP relaxed 18 defect structures with PBEsol, and then, with r²SCAN, the best at each charge that the defect held. A relaxation stops, often at its first step in the second functional, once it is predicted to gain under 4 meV more in the first or 8 meV in the second, and that gain is counted. One that runs out of steps may have up to 50 meV left. The size correction (after Kumagai and Oba) uses a static permittivity of 13.0.", "VASP then relaxed the perfect cell and six of the defect's structures in HSE06, on the same lattice. The perfect cell's atoms hardly moved. The valence-band top is the perfect cell's highest level, moved by HSE06's own step from its k-point to the true top, and the gap of 1.1 eV is HSE06's by our DFT code. The step from the perfect cell's highest filled level to the valence-band top is 0.26 eV, by two HSE06 runs in our DFT code on r²SCAN's structures: the perfect supercell at its one k-point, and the crystal's own cell on a k-mesh. Having only one k-point shifts that level, usually downwards through the exact exchange, and counting the step from it cancels that error.", "A charge of −2 isn't counted, since its last carriers may belong to the host, and stay near the defect only in so small a cell. But it may be a real state of the defect.", "With r²SCAN, VASP also relaxed the states that are stable or nearly so in a larger supercell, of 128 atoms whose images lie 15.7 Å apart, and corrected them likewise. That changed their energies by +0.19 eV at +1, +0.22 eV at 0, +0.21 eV at −1 and +0.02 eV at −2. HSE06 wasn't run in that cell, and its energies at those charges are given the same changes.", "As the Fermi level rises through the gap, the defect's charge seems to go from +1 to 0, then −1, then −2. (+1/0) lies 0.31 eV above the valence-band top and 0.79 eV below the conduction-band bottom. (0/−1) lies 0.58 eV above the valence-band top and 0.52 eV below the conduction-band bottom. (−1/−2) isn't settled, and came out 1.07 eV above the valence-band top and 0.03 eV below the conduction-band bottom.", "Counting from the valence-band top, the study from r²SCAN's energies, in the same gap, has (+1/0) at 0.33 eV; (0/−1) at 0.62 eV. Not all of that study's levels are settled.", "At a charge of −1, it has 4 Ge at 2.42 to 2.47 Å, where Si had 4 Ge at 2.40 Å. At a charge of −2, with one unpaired electron and 64% of the atoms' spin on one Au and two Ge, it has 4 Ge at 2.41 to 2.44 Å, where Si had 4 Ge at 2.40 Å. At a charge of 0, with one unpaired electron and 60% of the atoms' spin on one Au and three Ge, it has 4 Ge at 2.43 to 2.53 Å, where Si had 4 Ge at 2.40 Å. At a charge of +1, it has 4 Ge at 2.45 to 2.58 Å, where Si had 4 Ge at 2.40 Å.", "The defect's own relaxation in HSE06 gained 0.02 eV at +1, 0.01 eV at 0, 0.01 eV at −1, 0.01 eV at −2 and 0.01 eV at −3.", "At a charge of −1 the defect can capture a hole from the valence-band top, which frees 0.58 eV. The atoms then move, by 2.4 amu^½ Å in mass-weighted distance, and give 0.12 eV to phonons, so the emission peaks at 0.45 eV. By the forces that set off that motion, the phonons' mean energy is 29 meV. That makes the band 0.14 eV wide at half its height in the cold, and 0.20 eV at 300 K. The classical barrier to capture and the Huang–Rhys factor are too sensitive to the small forces that were left on the initial structure to be given. Any error in HSE06's gap passes into these energies. Stiff modes rule the phonons' mean energy, so a Huang–Rhys factor made from it would be a lower bound. This isn't the light of a transition within Au's own d or f shells, which wasn't calculated. In our one test, HSE06 put the emission of C in GaN 0.6 eV too low.", "Where Au has a partly filled d or f shell, its levels are less sure, since its starting structures and spins come from semilocal functionals, and a hybrid too can misplace such a shell. That near the conduction-band bottom, and at so high a charge, (−1/−2) may not lie in the gap at all, given the error of the correction for the cell's size.", "Another form of this crystal is 5 meV per atom lower, so this one may be unstable to a distortion that this supercell can't hold.", "The functionals r²SCAN, HSE06 and DD-RSH-CAM agree that this defect can turn negative (an acceptor level), but not on whether it can also turn positive (a donor level): in r²SCAN it is stable at a charge of 0 and −1; in HSE06 and DD-RSH-CAM at +1, 0 and −1. A level counts here however deep it is, and needn't dope the crystal. In r²SCAN a state at a disputed charge isn't counted, so that difference may not be real. Further charges may be stable in r²SCAN and HSE06. Of the levels that can be compared, (0/−1) differs most: r²SCAN, HSE06 and DD-RSH-CAM put it 56%, 53% and 60% of the way up their gaps, and differ by 7% of the gap. These results aren't independent: each hybrid starts from r²SCAN's structures and spins and tries no other charge, and r²SCAN takes HSE06's band edges.", "The remaining notes are on the crystal's structure and ground state.", "At its size, the gap in r²SCAN is typically 20 to 40% too narrow, by our tests, and can be under half the real one."]}, "run_times": {"this_property": ["Our DFT code, r²SCAN single point (2 atoms, 6×6×6 k-mesh): 2 s on 4 vCPUs (AMD EPYC 9R05).", "Our DFT code, HSE06 single point with band energies (2 atoms, 7×7×7 k-mesh, bands at 3 k-points): 6 s on 16 vCPUs (AMD EPYC).", "Our DFT code, r²SCAN single point with band energies (2 atoms, 432 k-points, bands at 4 k-points): 3 s on 4 vCPUs (Intel Xeon 6975P-C).", "Our DFT code, r²SCAN DFPT Γ-point phonons, permittivity and Born charges with their ground state (2 atoms, 7×7×7 k-mesh, 10×10×10 k-mesh for the density and further k-points of its own for the field's response): 12 s on 4 vCPUs (Intel Xeon 6975P-C).", "pydefect, finite-size charge corrections, 34 runs: 1 to 4 s each on 4 vCPUs (AMD EPYC), summing to 75 s.", "Our DFT code, HSE06 single point of the perfect supercell for the step to the valence-band top (54 atoms, 1 k-point): 18 s on 16 vCPUs (Intel Xeon).", "Our DFT code, HSE06 single point with band edges for the step to the valence-band top (2 atoms, 576 k-points): 9 s on 16 vCPUs (Intel Xeon).", "Its runs, timed or not, include those on the perfect crystal, and the semilocal search for the defect's structures."]}}